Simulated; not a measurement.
{"film": "amorphous Ga–Zn oxide (Ga:Zn = 5:1)", "defect": "none", "method": "Plane-wave PAW DFT in VASP 6.6.1, with the potentials In_d, Ga_d_GW, Zn, O and H, at 450 eV, in a periodic amorphous cell of about 72 metal atoms, made self-consistent at the one k-point (¼, ¼, ¼). Each run begins with a rough one in PBEsol, which in a charged cell gives a BRMIX warning, as it starts from neutral atoms. Every run is a single point at a structure that r²SCAN relaxed in our DFT code, in a cell that a learned potential had quenched. The O K edge is the absorption of X-rays by one O's 1s electron, in the dipole approximation, as the mean of three polarisations. The cell is made self-consistent, without spin, with a whole 1s electron or half of one taken from that O and from the cell, in the meta-GGA r²SCAN or LAK. With that density held, the empty levels are found at four special k-points. A line's energy is its level, plus the cost in total energy of the whole hole in the same functional, plus one constant for each method, which puts crystalline ZnO's highest peak at 537.6 eV, the median of seven published spectra, which span 1.1 eV. Lines are Gaussians, 1 eV wide at half height, and there are no vibrations or excitations of a second electron. Everything is for 528 to 548 eV. The edge is where the cross-section first reaches 0.25 Mb, the mean energy is weighted by it, and a peak is a maximum that stands out by 3% of the highest. An initial-state shift is the depth of r²SCAN's 1s level with no hole, less the mean in the perfect cell. The O were drawn at random. In, Ga and Zn count as bonded to O within 2.65, 2.35 and 2.5 Å, and to H within 2.45, 2.2 and 2.25, and H to O within 1.3.", "film's_making": "The film is modelled by 8 cubic, periodic and stoichiometric cells of 174 atoms, with no surface and no hydrogen of their own. A learned potential cooled each from a melt, at 10 K/ps from 1,900 to 700 K, at no pressure. r²SCAN relaxed the cells to zero pressure, though a cube keeps a shear stress of about 1 GPa, and aged them: it put a vacancy (neutral, and +2) or a proton at each O, or a hydride beside each metal atom, relaxed, undid that and relaxed again, and kept any form that was over 0.04 eV lower with no O–O or metal–metal bond. A wider search can still find lower ones. A sputtered or ALD film isn't made so, and its structure may differ.", "known_errors": "At three sites in r²SCAN with a whole hole, a 3×3×3 mesh in place of the four k-points changed the cross-section by 1% on average, and moved the edge and peaks by at most 0.1 eV, though a faint peak can come or go. No larger cell was tried, and no second code has repeated a spectrum.", "lab_check": "Six measured peaks of crystalline β-Ga₂O₃, In₂O₃ and Mg(OH)₂ were compared with our nearest ones. On the scale that we had fixed beforehand, from the highest peaks of ZnO and MgO, r²SCAN's with a whole hole were 1.0 eV off on average, or 30% of the peaks' spacing, which misses our bar of 15%. That matched different peaks of MgO, so after seeing the spectra we set the scale here on ZnO alone. On it the miss is 0.5 eV (15%) with a whole hole in either functional, which is no fresh test. Half a hole does as well on the oxides, but gives no separate first peak in the hydroxide. The heights weren't checked, and we found no measured spectrum of a film like these or of a defect.", "series": "O K edges: perfect cells of amorphous Ga–Zn oxide (Ga:Zn = 5:1)", "cell": {"name": "cell 1", "atoms": "Ga60 Zn12 O102", "side_Å": 12.77, "film's_density_g/cm³": 5.2}, "atoms": [{"O": "atom 107", "neighbours_(and_how_many_O_each_metal_has)": "Ga at 1.88 Å (5 O), Ga at 1.88 Å (4 O), Ga at 1.97 Å (5 O)", "initial-state_shift_in_r²SCAN_eV": 0.33, "cross-section_in_Mb_at_every_0.5_eV_from_528_eV": {"r²SCAN, whole hole": "0.00 0.00 0.00 0.00 0.00 0.00 0.00 0.00 0.02 0.09 0.28 0.67 1.17 1.50 1.42 1.14 0.92 0.95 0.95 0.77 0.62 0.49 0.43 0.42 0.44 0.46 0.51 0.55 0.55 0.54 0.49 0.45 0.46 0.42 0.32 0.29 0.30 0.33 0.36 0.37 0.36"}, "peaks_in_eV_(and_Mb)": {"r²SCAN, whole hole": "534.6 (1.52), 536.7 (0.98), 541.8 (0.55)", "r²SCAN, half a hole": "535.1 (1.42), 536.7 (1.26), 542.1 (0.67)", "LAK, whole hole": "534.5 (1.46), 536.7 (0.96), 542.3 (0.53)"}, "edge_eV": {"r²SCAN, whole hole": 532.94, "r²SCAN, half a hole": 533.04, "LAK, whole hole": 532.9}, "mean_energy_eV": {"r²SCAN, whole hole": 538.71, "r²SCAN, half a hole": 539.15, "LAK, whole hole": 538.68}}, {"O": "atom 129", "neighbours_(and_how_many_O_each_metal_has)": "Ga at 1.84 Å (4 O), Ga at 1.85 Å (4 O), Ga at 2.15 Å (5 O)", "initial-state_shift_in_r²SCAN_eV": -0.23, "cross-section_in_Mb_at_every_0.5_eV_from_528_eV": {"r²SCAN, whole hole": "0.00 0.00 0.00 0.00 0.00 0.00 0.01 0.05 0.13 0.28 0.52 0.86 1.14 1.18 0.93 0.79 0.89 0.98 0.92 0.74 0.61 0.61 0.66 0.70 0.68 0.57 0.46 0.41 0.35 0.29 0.25 0.29 0.33 0.36 0.37 0.39 0.42 0.44 0.45 0.46 0.43"}, "peaks_in_eV_(and_Mb)": {"r²SCAN, whole hole": "534.3 (1.21), 536.6 (0.98), 539.6 (0.70)", "r²SCAN, half a hole": "534.4 (1.09), 536.7 (1.14), 539.7 (0.95), 547.3 (0.54)", "LAK, whole hole": "534.3 (1.20), 536.6 (0.93), 539.3 (0.65)"}, "edge_eV": {"r²SCAN, whole hole": 532.43, "r²SCAN, half a hole": 532.54, "LAK, whole hole": 532.35}, "mean_energy_eV": {"r²SCAN, whole hole": 538.73, "r²SCAN, half a hole": 539.13, "LAK, whole hole": 538.65}}, {"O": "atom 105", "neighbours_(and_how_many_O_each_metal_has)": "Ga at 1.82 Å (4 O), Ga at 1.85 Å (4 O), Ga at 1.95 Å (5 O)", "initial-state_shift_in_r²SCAN_eV": 0.57, "cross-section_in_Mb_at_every_0.5_eV_from_528_eV": {"r²SCAN, whole hole": "0.00 0.00 0.00 0.00 0.00 0.00 0.00 0.00 0.02 0.06 0.15 0.36 0.70 1.14 1.40 1.25 0.99 0.78 0.68 0.69 0.80 0.94 0.89 0.75 0.63 0.60 0.69 0.70 0.60 0.54 0.45 0.36 0.32 0.32 0.35 0.38 0.38 0.38 0.36 0.32 0.27"}, "peaks_in_eV_(and_Mb)": {"r²SCAN, whole hole": "535.0 (1.40), 538.6 (0.95), 541.2 (0.72), 545.8 (0.38)", "r²SCAN, half a hole": "535.5 (1.23), 538.6 (1.10), 541.1 (0.93)", "LAK, whole hole": "535.0 (1.37), 538.6 (0.91), 541.3 (0.69), 546.6 (0.37)"}, "edge_eV": {"r²SCAN, whole hole": 533.28, "r²SCAN, half a hole": 533.4, "LAK, whole hole": 533.23}, "mean_energy_eV": {"r²SCAN, whole hole": 539.1, "r²SCAN, half a hole": 539.6, "LAK, whole hole": 539.06}}, {"O": "atom 154", "neighbours_(and_how_many_O_each_metal_has)": "Ga at 1.85 Å (4 O), Ga at 1.88 Å (5 O), Zn at 2.02 Å (4 O)", "initial-state_shift_in_r²SCAN_eV": -0.08, "cross-section_in_Mb_at_every_0.5_eV_from_528_eV": {"r²SCAN, whole hole": "0.00 0.00 0.00 0.00 0.00 0.00 0.00 0.01 0.06 0.23 0.56 1.03 1.36 1.14 0.84 0.72 0.65 0.74 1.01 1.05 0.76 0.57 0.54 0.52 0.52 0.57 0.56 0.55 0.52 0.44 0.39 0.37 0.34 0.30 0.32 0.35 0.36 0.35 0.36 0.38 0.43"}, "peaks_in_eV_(and_Mb)": {"r²SCAN, whole hole": "534.0 (1.36), 537.3 (1.09), 540.6 (0.58)", "r²SCAN, half a hole": "534.7 (1.25), 537.3 (1.20), 541.6 (0.76)", "LAK, whole hole": "533.9 (1.32), 537.2 (1.06), 540.7 (0.54)"}, "edge_eV": {"r²SCAN, whole hole": 532.53, "r²SCAN, half a hole": 532.7, "LAK, whole hole": 532.47}, "mean_energy_eV": {"r²SCAN, whole hole": 538.69, "r²SCAN, half a hole": 539.09, "LAK, whole hole": 538.63}}, {"O": "atom 93", "neighbours_(and_how_many_O_each_metal_has)": "Ga at 1.77 Å (4 O), Ga at 1.79 Å (5 O)", "initial-state_shift_in_r²SCAN_eV": -1.07, "cross-section_in_Mb_at_every_0.5_eV_from_528_eV": {"r²SCAN, whole hole": "0.00 0.00 0.00 0.00 0.00 0.03 0.10 0.21 0.35 0.55 0.73 0.83 0.89 0.76 0.61 0.65 0.72 0.75 0.81 0.84 0.74 0.67 0.65 0.62 0.57 0.54 0.51 0.46 0.44 0.43 0.40 0.39 0.38 0.36 0.37 0.37 0.36 0.33 0.31 0.32 0.35"}, "peaks_in_eV_(and_Mb)": {"r²SCAN, whole hole": "533.9 (0.89), 537.3 (0.84)", "r²SCAN, half a hole": "534.0 (0.90), 537.4 (0.95)", "LAK, whole hole": "533.9 (0.87), 537.3 (0.83)"}, "edge_eV": {"r²SCAN, whole hole": 531.66, "r²SCAN, half a hole": 531.88, "LAK, whole hole": 531.66}, "mean_energy_eV": {"r²SCAN, whole hole": 538.58, "r²SCAN, half a hole": 538.97, "LAK, whole hole": 538.52}}, {"O": "atom 143", "neighbours_(and_how_many_O_each_metal_has)": "Ga at 1.86 Å (4 O), Ga at 1.87 Å (5 O), Ga at 1.87 Å (5 O)", "initial-state_shift_in_r²SCAN_eV": 0.48, "cross-section_in_Mb_at_every_0.5_eV_from_528_eV": {"r²SCAN, whole hole": "0.00 0.00 0.00 0.00 0.00 0.00 0.00 0.00 0.01 0.05 0.13 0.30 0.55 0.88 1.14 1.21 1.14 1.03 1.01 1.07 1.19 1.19 1.02 0.83 0.70 0.57 0.44 0.36 0.32 0.29 0.26 0.26 0.30 0.36 0.41 0.36 0.30 0.29 0.28 0.29 0.34"}, "peaks_in_eV_(and_Mb)": {"r²SCAN, whole hole": "535.4 (1.21), 538.2 (1.22), 545.0 (0.41)", "r²SCAN, half a hole": "538.3 (1.53), 544.7 (0.49)", "LAK, whole hole": "535.5 (1.17), 538.2 (1.22), 545.0 (0.39)"}, "edge_eV": {"r²SCAN, whole hole": 533.39, "r²SCAN, half a hole": 533.52, "LAK, whole hole": 533.38}, "mean_energy_eV": {"r²SCAN, whole hole": 538.84, "r²SCAN, half a hole": 539.41, "LAK, whole hole": 538.84}}, {"O": "atom 134", "neighbours_(and_how_many_O_each_metal_has)": "Ga at 1.90 Å (4 O), Ga at 1.95 Å (5 O), Ga at 2.01 Å (5 O), Zn at 2.03 Å (5 O)", "initial-state_shift_in_r²SCAN_eV": 0.43, "cross-section_in_Mb_at_every_0.5_eV_from_528_eV": {"r²SCAN, whole hole": "0.00 0.00 0.00 0.00 0.00 0.00 0.00 0.00 0.01 0.04 0.12 0.28 0.59 1.10 1.52 1.42 1.10 0.91 0.93 1.03 0.92 0.76 0.64 0.60 0.62 0.65 0.66 0.61 0.56 0.54 0.51 0.45 0.40 0.37 0.36 0.38 0.38 0.35 0.32 0.29 0.26"}, "peaks_in_eV_(and_Mb)": {"r²SCAN, whole hole": "535.1 (1.55), 537.5 (1.03), 540.8 (0.67)", "r²SCAN, half a hole": "535.5 (1.25), 537.8 (1.19), 540.6 (0.87)", "LAK, whole hole": "535.1 (1.44), 537.4 (0.99), 540.7 (0.64)"}, "edge_eV": {"r²SCAN, whole hole": 533.42, "r²SCAN, half a hole": 533.49, "LAK, whole hole": 533.37}, "mean_energy_eV": {"r²SCAN, whole hole": 539.04, "r²SCAN, half a hole": 539.54, "LAK, whole hole": 539.02}}, {"O": "atom 124", "neighbours_(and_how_many_O_each_metal_has)": "Ga at 1.83 Å (4 O), Ga at 1.93 Å (4 O), Ga at 2.13 Å (5 O), Zn at 2.24 Å (4 O)", "initial-state_shift_in_r²SCAN_eV": 0.48, "cross-section_in_Mb_at_every_0.5_eV_from_528_eV": {"r²SCAN, whole hole": "0.00 0.00 0.00 0.00 0.00 0.00 0.00 0.01 0.05 0.13 0.31 0.73 1.23 1.48 1.46 1.16 0.84 0.69 0.61 0.58 0.64 0.65 0.62 0.62 0.61 0.59 0.62 0.58 0.47 0.41 0.40 0.41 0.46 0.49 0.42 0.35 0.30 0.29 0.33 0.36 0.37"}, "peaks_in_eV_(and_Mb)": {"r²SCAN, whole hole": "534.7 (1.51), 538.3 (0.65), 544.4 (0.49)", "r²SCAN, half a hole": "535.1 (1.56), 541.1 (0.83), 544.1 (0.60)", "LAK, whole hole": "534.6 (1.48), 538.2 (0.63), 544.3 (0.49)"}, "edge_eV": {"r²SCAN, whole hole": 532.88, "r²SCAN, half a hole": 532.97, "LAK, whole hole": 532.8}, "mean_energy_eV": {"r²SCAN, whole hole": 538.76, "r²SCAN, half a hole": 539.15, "LAK, whole hole": 538.71}}], "mean_spectrum_of_those_atoms": {"cross-section_in_Mb_at_every_0.5_eV_from_528_eV": {"r²SCAN, whole hole": "0.00 0.00 0.00 0.00 0.00 0.00 0.01 0.04 0.08 0.18 0.35 0.63 0.95 1.15 1.17 1.04 0.90 0.85 0.86 0.84 0.78 0.73 0.68 0.63 0.60 0.57 0.55 0.53 0.48 0.43 0.40 0.37 0.37 0.37 0.37 0.36 0.35 0.34 0.35 0.35 0.35", "r²SCAN, half a hole": "0.00 0.00 0.00 0.00 0.00 0.01 0.02 0.04 0.09 0.16 0.28 0.46 0.71 0.96 1.11 1.09 1.02 0.99 1.01 1.01 0.99 0.95 0.89 0.83 0.79 0.76 0.74 0.69 0.64 0.57 0.51 0.49 0.48 0.46 0.45 0.43 0.41 0.40 0.40 0.40 0.41", "LAK, whole hole": "0.00 0.00 0.00 0.00 0.00 0.00 0.02 0.04 0.09 0.19 0.37 0.66 0.96 1.12 1.13 1.00 0.87 0.83 0.84 0.81 0.75 0.70 0.65 0.60 0.56 0.54 0.53 0.50 0.46 0.43 0.39 0.37 0.37 0.37 0.36 0.35 0.34 0.34 0.34 0.34 0.34"}, "peaks_in_eV_(and_Mb)": {"r²SCAN, whole hole": "534.8 (1.18)", "r²SCAN, half a hole": "535.2 (1.12)", "LAK, whole hole": "534.7 (1.14)"}, "edge_eV": {"r²SCAN, whole hole": 532.74, "r²SCAN, half a hole": 532.9, "LAK, whole hole": 532.69}, "mean_energy_eV": {"r²SCAN, whole hole": 538.81, "r²SCAN, half a hole": 539.26, "LAK, whole hole": 538.77}}, "run_times": ["r²SCAN ground state, with core levels and field gradients, in VASP (174 atoms): 551 s on 16 vCPUs (Intel Xeon).", "r²SCAN single point with a core hole, and its absorption at that density, in VASP, 8 runs (174 atoms): 1,804 to 2,582 s each on 16 vCPUs (AMD EPYC, Intel Xeon).", "r²SCAN single point with half a core hole, and its absorption at that density, in VASP, 8 runs (174 atoms): 1,672 to 3,066 s each on 16 vCPUs (AMD EPYC, Intel Xeon).", "LAK single point with a core hole, and its absorption at that density, in VASP, 8 runs (174 atoms): 1,779 to 2,163 s each on 16 vCPUs (AMD EPYC, Intel Xeon).", "LAK ground state, with core levels and field gradients, in VASP (174 atoms): 617 s on 16 vCPUs (Intel Xeon)."]}